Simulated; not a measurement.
{"formula": "C9H14O6", "space_group": "P2_1", "property": "Bader charges", "method": {"name": "r²SCAN+rVV10, with Bader's analysis of the density", "program": "our DFT code", "known_error": "In our tests on over 100 crystals, our DFT code's and VASP's mean charges of an element differed by 0.01 e in the median, and by about 0.3 e at most, in perchlorates, where our DFT code's match a calculation with all the electrons."}, "notes": ["Sites are numbered by element in the order of the structure's list, and are given only where an element's atoms differ by 0.05 e or more.", "A Bader charge is not an oxidation state: in a salt it's usually smaller, and in an alloy it also counts how the atoms share the space.", "Our own script averages the atoms' charges, and gives any maximum of the density on a bond between two like atoms of a non-metal or metalloid to those atoms.", "The remaining notes are on the crystal's structure and ground state.", "In a crystal of molecules, the gap in r²SCAN+rVV10 was typically 35 to 45% narrower than by G₀W₀ in our tests."], "structure": {"cell": {"a": 8.691, "b": 5.028, "c": 10.39, "beta": 99.01}, "sites": [["C", "2a", 0.0365, 0, 0.3129], ["C", "2a", 0.0422, 0.2752, 0.3664], ["C", "2a", 0.177, 0.1087, 0.1215], ["C", "2a", 0.1764, 0.9452, 0.2453], ["C", "2a", 0.306, 0.1699, 0.4517], ["C", "2a", 0.3324, 0.0179, 0.3308], ["C", "2a", 0.3476, 0.1004, 0.1024], ["C", "2a", 0.3989, 0.5981, 0.7333], ["C", "2a", 0.4293, 0.1708, 0.2406], ["H", "2a", 0.0045, 0.1653, 0.9844], ["H", "2a", 0.0362, 0.8612, 0.3939], ["H", "2a", 0.073, 0.472, 0.7529], ["H", "2a", 0.1483, 0.3162, 0.1399], ["H", "2a", 0.177, 0.7346, 0.2197], ["H", "2a", 0.2252, 0.832, 0.76], ["H", "2a", 0.2781, 0.0349, 0.5269], ["H", "2a", 0.3558, 0.807, 0.9776], ["H", "2a", 0.3535, 0.6397, 0.6308], ["H", "2a", 0.3748, 0.2431, 0.0294], ["H", "2a", 0.3929, 0.8341, 0.364], ["H", "2a", 0.3829, 0.3857, 0.7511], ["H", "2a", 0.4067, 0.2889, 0.4914], ["H", "2a", 0.4271, 0.55, 0.1867], ["O", "2a", 0.069, 0.9277, 0.6441], ["O", "2a", 0.0703, 0.013, 0.0142], ["O", "2a", 0.1789, 0.3618, 0.4279], ["O", "2a", 0.3163, 0.7537, 0.8144], ["O", "2a", 0.3923, 0.8397, 0.0709], ["O", "2a", 0.4117, 0.4466, 0.2631]], "relaxed_in": "r²SCAN+rVV10", "starting_structure": "a measured one from the Crystallography Open Database"}, "values": {"mean_charges_e": {"C": 0.46, "H": 0.22, "O": -1.2}, "charges_of_unlike_sites_e": {"C1": -0.01, "C2": 1.6, "C3": 0.53, "C4": 0.03, "C5": 0.42, "C6": 0.0, "C7": 0.51, "C8": 0.51, "C9": 0.55, "H1": 0.63, "H2": 0.1, "H3": 0.06, "H4": 0.02, "H5": 0.04, "H6": 0.64, "H7": 0.07, "H8": 0.64, "H9": 0.02, "H10": 0.05, "H11": 0.06, "H12": 0.04, "H13": 0.05, "H14": 0.62, "O1": -1.25, "O2": -1.19, "O3": -1.14, "O4": -1.2, "O5": -1.21, "O6": -1.18}, "mean_basin_volumes_Å3": {"C": 6.6, "H": 4.8, "O": 15.7}}, "ground_state": {"method": "r²SCAN+rVV10", "program": "our DFT code", "energy_above_hull_meV_per_atom": 189, "magnetic_order": "none"}, "notes_on_the_results": {"notes": ["The remaining notes are on the crystal's structure and ground state.", "Its volume ends 6% smaller than in the measured structure from which it began. The calculation leaves out thermal and zero-point expansion."]}, "run_times": {"this_property": ["Our DFT code, r²SCAN+rVV10 single point with Bader charges (58 atoms, 90 k-points): 27 s on 16 vCPUs (AMD EPYC)."]}}